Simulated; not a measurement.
{"formula": "KRh2SbAs", "space_group": "I4mm", "property": "Mössbauer parameters", "of": {"nucleus": "121Sb"}, "method": {"name": "r²SCAN", "program": "dft", "known_error": "In our tests its isomer shifts missed 16 measured ones by 0.5 mm/s on average, and its quadrupole couplings missed 83 measured ones of various elements, three of them Sb's, by 10% in the median."}, "notes": ["The parameters are for atoms at rest. Velocities are for the γ ray of 37.13 keV. The coupling is eQVzz, for the ground level's tabulated quadrupole moment Q of −543 mb (Stone, IAEA, INDC(NDS)-0833, 2021).", "The isomer shift is against InSb, from the density at the nucleus by a straight line that is fitted to the measured shifts of 16 sites. In our tests that line put InSb itself at +0.47 mm/s, and not at zero. How well it ranks similar crystals hasn't been tested.", "Spin–orbit coupling is left out, which can move the gradients at and beside Sb. In our tests it moved some heavy elements' by next to nothing, and Bi's in Bi₂Se₃ by over half."], "structure": {"cell": {"a": 4.074, "c": 14.08}, "sites": [["K", "2a", 0, 0, 0], ["Rh", "4b", 0, 0.5, 0.2271], ["Sb", "2a", 0, 0, 0.3414], ["As", "2a", 0, 0, 0.6356]], "relaxed_in": "r²SCAN", "starting_structure": "a calculated one from the Open Quantum Materials Database"}, "values": {"sites": {"Sb": {"isomer_shift_mm_per_s": 0.27, "quadrupole_coupling_mm_per_s": 5.21, "Vzz_1e21_V_per_m2": -11.9, "asymmetry": 0, "Vzz_axis": "along c"}}}, "ground_state": {"method": "r²SCAN", "program": "dft", "energy_above_hull_meV_per_atom": 0, "magnetic_order": "none"}, "notes_on_the_results": {"notes": ["By Löwdin's projections, Sb's valence shell holds 1.68 s and 3.53 p electrons, of which the p orbital along the axis of Vzz holds 1.26 electrons, and the two across it 1.14 each on average. These counts move charge from anions to cations, so they compare only between sites with like neighbours, and to about 0.03 electron. In our tests an imbalance of under 0.2 electron followed the gradient poorly. In a few test crystals an s electron was worth about −19 mm/s of shift, and a p electron +1."]}, "run_times": {"this_property": ["r²SCAN single point with electric field gradients, 2 runs (5 atoms): 20 s (1,728 k-points) and 26 s (3,200 k-points) on 4 vCPUs (AMD EPYC).", "r²SCAN single point (5 atoms, 800 k-points): 9 s on 4 vCPUs (AMD EPYC).", "Together these used 3.7 vCPU-minutes."]}}